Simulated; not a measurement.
{"formula": "MgCoAs2O7", "space_group": "P2_1/c", "property": "magnetic ground state among collinear orders", "method": {"name": "r²SCAN+U (U = 2.3 eV on Co)", "program": "dft", "known_error": "On oxides and halides with a U in our tests, it told rightly whether a magnet has a net moment or is an antiferromagnet in 158 of 184, missed measured ordered moments by 0.3 μB on average, and gave an order to 10 of 11 that really have none. Its competing phases and elements may have used any of our builds. Put on one zero, their energies agreed within 0.13 meV per atom in nine of ten, but about one magnetic run in fifty ended in another state."}, "notes": ["The moments are spins alone, and a site's is that within a sphere whose radius is about 0.4 of its atom's shortest bond.", "A label such as O6 counts that element's sites, in the structure's order.", "In our tests on oxides, the gap in r²SCAN with a U missed measured ones by 0.5 eV on average, and was about as often too wide as too narrow."], "caution": "Some of these results are doubtful; see the notes after them.", "values": {"magnetic_order": "antiferromagnetic", "kind_of_order_is_decided_in_this_method": true, "net_moment_μB_per_formula_unit": 0.0, "site_moments_μB": {"Co": [2.57, -2.57], "O6": [0.03, -0.03], "O7": [0.03, -0.03]}, "list_of_orders": [{"order": "spins opposed in all of the Co–Co pairs at 4.38 Å, none at 4.97 Å and none at 5.22 Å", "energy_meV_per_magnetic_atom": -1.5}, {"order": "the ground state's order (spins opposed in all of the Co–Co pairs at 4.38 Å, all at 4.97 Å and all at 5.22 Å)", "energy_meV_per_magnetic_atom": -1.5}, {"order": "spins opposed in none of the Co–Co pairs at 4.38 Å, none at 4.97 Å and all at 5.22 Å", "energy_meV_per_magnetic_atom": -1.4}, {"order": "spins opposed in none of the Co–Co pairs at 4.38 Å, all at 4.97 Å and none at 5.22 Å", "energy_meV_per_magnetic_atom": -1.2}, {"order": "parallel spins", "energy_meV_per_magnetic_atom": 0}]}, "structure": {"cell": {"a": 7.208, "b": 8.527, "c": 9.572, "beta": 114.73}, "sites": [["Mg", "4e", 0.2319, 0.0691, 0.1132], ["Co", "4e", 0.3065, 0.0573, 0.6722], ["As", "4e", 0.0458, 0.736, 0.7319], ["As", "4e", 0.4774, 0.7289, 0.0365], ["O", "4e", 0.0169, 0.5921, 0.6059], ["O", "4e", 0.1471, 0.2446, 0.7139], ["O", "4e", 0.0992, 0.5925, 0.1776], ["O", "4e", 0.2426, 0.6663, 0.901], ["O", "4e", 0.3642, 0.2414, 0.551], ["O", "4e", 0.4501, 0.5998, 0.6118], ["O", "4e", 0.4763, 0.0796, 0.3394]], "relaxed_in": "r²SCAN+U (U = 2.3 eV on Co)", "starting_structure": "a calculated one from the Materials Project"}, "ground_state": {"method": "r²SCAN+U", "program": "dft", "energy_above_hull_meV_per_atom": 4}, "notes_on_the_results": {"notes": ["By their coarse meshes of k-points, the list's energies can be several meV off.", "The crystal's relaxation moved far from the starting structure.", "Spins are opposed in all of the Co–Co pairs at 4.38 Å and in all at 4.97 Å. The spins form alternating (100) layers, 2.5 to 4.0 Å apart.", "This is the lowest state found from 14 collinear starts. The list's distances and energies, per Co, are from rougher runs with fewer k-points, on the structure relaxed from parallel spins. With the full k-points, and relaxed only where that promised a gain, this state lies 1.5 meV per Co below parallel spins. Relaxing this order promised next to no gain, so its structure is the one to which the parallel start relaxed. The order that is lowest in the list has no final run to set against this one, so the pattern of the opposed spins is in doubt. The list leaves out further states, from −0.7 up.", "The electrons with a U may settle in several states, and this is the lowest that a search found in this cell."]}}